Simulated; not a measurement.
{"formula": "SnGe4O9", "space_group": "C2", "property": "band gap", "method": {"name": "HSE06, without phonons or spin–orbit coupling, but for the values that name the coupling", "program": "dft"}, "notes": ["HSE06's band edges were sought on its k-mesh, at points where the ground state's bands lie at or near their edges, and where its own levels pointed to a narrower gap. So a place that symmetry doesn't fix is usually taken from those bands, and is only rough.", "The change that spin–orbit coupling makes to the gap is from HSE06 made self-consistent with it.", "Coordinates of k are in the reciprocal axes of the conventional cell."], "values": {"band_gap_eV": 4.67, "gap_type": "indirect", "valence_top_at": "near k = (0.43, 0, 0.22)", "conduction_bottom_at": "near k = (0.21, 0.02, 0.01)", "least_direct_gap_eV": 4.79, "least_direct_gap_at": "zone-boundary point k = (0, 0, 0.5)", "band_gap_with_spin_orbit_eV": 4.63, "least_direct_gap_with_spin_orbit_eV": 4.76}, "structure": {"cell": {"a": 7.385, "b": 11.504, "c": 4.645, "beta": 114.76}, "sites": [["Sn", "2a", 0, 0, 0], ["Ge", "2a", 0, 0.708, 0], ["Ge", "2b", 0, 0.5318, 0.5], ["Ge", "4c", 0.2198, 0.3108, 0.3185], ["O", "2a", 0, 0.2709, 0], ["O", "4c", 0.1059, 0.8385, 0.8445], ["O", "4c", 0.1307, 0.5981, 0.8642], ["O", "4c", 0.1983, 0.4434, 0.4966], ["O", "4c", 0.22, 0.7045, 0.3933]], "relaxed_in": "r²SCAN", "starting_structure": "a calculated one from the Open Quantum Materials Database"}, "ground_state": {"method": "r²SCAN", "program": "dft", "energy_above_hull_meV_per_atom": 73, "band_gap_eV": 3.84, "band_gap_with_spin_orbit_eV": 3.81, "magnetic_order": "none"}, "notes_on_the_results": {"on_the_method": {"known_error": "In our tests on crystals other than halides to which it gave 4 to 6 eV, HSE06 missed 14 measured band gaps by 0.4 eV on average, nearly always too narrow, and 28 edges of absorption by as much, either way."}}, "run_times": {"this_property": ["HSE06 single point with band energies, 2 runs (14 atoms): 16 s (24 k-points, bands at 3 k-points) and 20 s (36 k-points, bands at 4 k-points) on 16 vCPUs (AMD EPYC).", "HSE06+SOC single point with band energies (14 atoms, 24 k-points, bands at 3 k-points): 2.5 min on 16 vCPUs (AMD EPYC).", "Together these used 49 vCPU-minutes."]}}